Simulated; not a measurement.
{"formula": "In2Se3", "space_group": "Imm2", "property": "point defect", "of": {"defect": "Se vacancy", "site": ["Se", "2a", 0, 0, 0.2767]}, "method": {"name": "DD-RSH-CAM supercell at one k-point, with the atoms held where r²SCAN+rVV10 left them after a search in PBEsol, and corrected for its size", "program": "VASP 6.6.1, with our DFT code for the band gap and the permittivities, and pydefect 0.10.1 for the correction", "known_error": "Seven anion vacancies' levels were 0.2 eV from measured ones on average."}, "notes": ["Charges from +2 to −2 were calculated, in a supercell of 50 atoms whose images lie 12.3 Å apart. There, at one mean-value k-point, away from Γ, VASP relaxed 13 defect structures with PBEsol, and then, with r²SCAN+rVV10, the best at each charge that the defect held. A relaxation stops, often at its first step in the second functional, once it is predicted to gain under 4 meV more in the first or 8 meV in the second, and that gain is counted. One that runs out of steps may have up to 50 meV left. The size correction (after Kumagai and Oba) uses a static permittivity of 9.5 to 16.2 by axis. Of two sites it is on the one that is lowest at a charge of +2, by 1.10 eV in PBEsol. Its other charges were started only there, and on another site its levels may differ."], "caution": "The crystal's structure or ground state is in some doubt; see the notes after the results.", "structure": {"cell": {"a": 4.084, "b": 12.31, "c": 5.777}, "sites": [["In", "4d", 0, 0.1584, 0], ["Se", "2a", 0, 0, 0.2767], ["Se", "4d", 0, 0.3473, 0.2102]], "relaxed_in": "r²SCAN+rVV10", "starting_structure": "a guess, made by putting other elements into another crystal's structure, and relaxing or resizing it with learned potentials"}, "values": {"host_band_gap_eV": 1.45, "stable_charges": [0], "transition_levels": []}, "ground_state": {"method": "r²SCAN+rVV10", "program": "our DFT code", "energy_above_hull_meV_per_atom": 14, "magnetic_order": "none"}, "notes_on_the_results": {"notes": ["VASP then ran DD-RSH-CAM on three of the defect's structures and on the perfect cell, with the atoms held. Those are the states that were stable in r²SCAN or might become so, and the hybrid hasn't tested any other charge. The valence-band top is the perfect cell's highest level, moved by r²SCAN's step from its k-point to the true top, and the gap of 1.5 eV is DD-RSH-CAM's by our DFT code. DD-RSH-CAM's share of exact exchange falls from 100% at short range to 14% at long range, which is the inverse of the crystal's electronic permittivity, and is half way between at 0.4 Å.", "The defect is neutral at every Fermi level, with no level found in the gap. No positive state was found to be stable in the gap. No negative state was found to be stable in the gap (though the crossing (0/−1) lies only 0.26 eV inside the conduction band).", "Counting from the valence-band top, the study from r²SCAN+rVV10's energies, in HSE06's gap of 1.1 eV, has no level in the gap.", "At a charge of 0, its 2 nearest In (at first 2.52 Å away) move about 0.35 Å inwards.", "The remaining notes are on the crystal's structure and ground state.", "The crystal lies 14 meV per atom above another structure of this formula, one built by analogy with a form of In₂S₃, in space group I4_1/amd.", "Another structure of this formula, a measured one (COD 2106380) in space group P6_1, lies 10 meV per atom below the crystal.", "At its size, the gap in r²SCAN+rVV10 is typically 20 to 40% too narrow, by our tests, and can be under half the real one."]}, "run_times": {"this_property": ["Our DFT code, r²SCAN DFPT permittivity and Born charges with their ground state (5 atoms, 243 k-points, further k-points of its own for the field's response): 41 s on 16 vCPUs (AMD EPYC).", "Our DFT code, RPA@r²SCAN dielectric matrix at one q-point with its ground state (5 atoms, 9 k-points, 1,303 empty bands, 150 eV screening cutoff): 47 s on 16 vCPUs (Intel Xeon).", "Our DFT code, DD-RSH-CAM single point (5 atoms, 135 k-points): 85 s on 16 vCPUs (Intel Xeon).", "Our DFT code, DD-RSH-CAM's screened stand-in single point with band energies (5 atoms, 135 k-points, bands at 1 k-point): 67 s on 16 vCPUs (Intel Xeon).", "Our DFT code, r²SCAN single point, 2 runs (5 atoms): 4 s (64 k-points) and 12 s (243 k-points) on 4 vCPUs.", "Our DFT code, r²SCAN single point with band energies, 2 runs (5 atoms, 144 k-points): 8 s (bands at 8 k-points) and 21 s (bands at 163 k-points) on 4 vCPUs.", "Our DFT code, HSE06 single point with band energies (5 atoms, 135 k-points, bands at 1 k-point): 65 s on 16 vCPUs (Intel Xeon).", "Our DFT code, r²SCAN single point with band energies (5 atoms, 135 k-points, bands at 4 k-points): 9 s on 4 vCPUs (Intel Xeon).", "Our DFT code, r²SCAN DFPT Γ-point phonons, permittivity and Born charges with their ground state (5 atoms, 243 k-points, further k-points of its own for the field's response): 67 s on 16 vCPUs (Intel Xeon).", "pydefect, finite-size charge corrections, 14 runs: 2 to 3 s each on 4 vCPUs, summing to 31 s.", "Its runs, timed or not, include those on the perfect crystal, and the semilocal search for the defect's structures."]}}